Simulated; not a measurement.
{"formula": "SmMg2H7", "space_group": "P4_12_12", "property": "effective masses", "method": {"name": "r²SCAN without spin–orbit coupling or phonons, as the bare bands' conductivity masses, averaged over each edge's carriers at 300 K", "program": "Our DFT code and BoltzTraP2 26.3.1", "known_error": "We have no test with 4f electrons in the core, and in our tests against HSE06 with spin–orbit coupling, r²SCAN's mean masses were 8% off for the electrons of 12 semiconductors and 13% off for the holes of nine, which were mostly too light."}, "notes": ["A carrier's mass is the harmonic mean over directions.", "The distance to the next band is the least at one k-point, among the states within 0.1 eV of the edge.", "Real 4f levels, which are left out, can lie within the gap, and then take the place of a band edge.", "Spin–orbit coupling splits a degenerate valence top, and can make the holes' density-of-states mass lighter.", "Coordinates of k are in the reciprocal axes of the conventional cell.", "The remaining notes are on the crystal's structure and ground state.", "Sm is calculated as trivalent, with its 4f electrons held in the core, so their moment and levels are left out. Its PAW file is pslibrary's, regenerated with an added f projector that was set by agreement with VASP.", "Sm's empty 4f level may really lie below the conduction band, and narrow the gap.", "The gap in r²SCAN is usually too narrow, unless a real 4f level lies inside it."], "values": {"electron_mass_mₑ": 1.2, "electron_masses_by_direction_mₑ": {"in the ab plane": 1.1, "along c": 1.9}, "electron_density_of_states_mass_mₑ": 4.2, "effective_density_of_conduction_states_at_300_K_per_cm3": 2.2e+20, "conduction_bottom_at": "near k = (0.4, 0.4, 0.11)", "distance_to_the_next_conduction_band_eV": 0.0, "hole_mass_mₑ": 1.0, "hole_masses_by_direction_mₑ": {"in the ab plane": 1.6, "along c": 0.61}, "hole_density_of_states_mass_mₑ": 3.9, "effective_density_of_valence_states_at_300_K_per_cm3": 2e+20, "valence_top_at": "R", "distance_to_the_next_valence_band_eV": 0.0}, "structure": {"cell": {"a": 6.198, "c": 9.351}, "sites": [["Sm", "4a", 0.2275, 0.2275, 0], ["Mg", "8b", 0.0302, 0.738, 0.9006], ["H", "4a", 0.7462, 0.7462, 0], ["H", "8b", 0.0261, 0.9615, 0.3777], ["H", "8b", 0.065, 0.4233, 0.824], ["H", "8b", 0.1586, 0.6909, 0.5041]], "relaxed_in": "r²SCAN", "starting_structure": "a calculated one from the Materials Project"}, "ground_state": {"method": "r²SCAN", "program": "our DFT code", "energy_above_hull_meV_per_atom": 33, "magnetic_order_without_4f_moments": "none"}, "notes_on_the_results": {"notes": ["Two bands meet at the valence top."]}, "run_times": {"this_property": ["Our DFT code, r²SCAN single point with band energies, 6 runs (40 atoms, 36 k-points): from 16 s (bands at 24 k-points) to 41 s (bands at 320 k-points) on 16 vCPUs (AMD EPYC), summing to 3.3 min.", "Our DFT code, r²SCAN single point with band energies (40 atoms, 36 k-points, bands at 2 k-points): 13 s on 4 vCPUs (AMD EPYC).", "BoltzTraP2, band interpolation and Boltzmann transport (40 atoms, 8 bands, 628 irreducible k-points): 11 s on 4 vCPUs (AMD EPYC).", "Together these used 54 vCPU-minutes."]}}